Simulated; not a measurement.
{"formula": "Li6HO(PO4)", "space_group": "F-43m", "property": "spin–orbit splittings at the band edges", "method": {"name": "r²SCAN with spin–orbit coupling", "program": "dft", "known_error": "In our tests on 11 semiconductors with no atom heavier than tellurium, r²SCAN's split-off energies were typically 5% under the measured ones (in Carrier and Wei, arXiv:cond-mat/0403409), while its gaps are usually too narrow, and its spin splittings have had only one test against measurement (Sakano et al., arXiv:1205.3005)."}, "notes": ["The bands, and so the gap, were made self-consistent with spin–orbit coupling, with no atom moved.", "Coordinates of k are in the reciprocal axes of the conventional cell.", "The remaining notes are on the crystal's structure and ground state.", "The gap in r²SCAN is typically 20 to 30% too narrow, by our tests."], "structure": {"cell": {"a": 8.152}, "sites": [["Li", "24f", 0.2339, 0, 0], ["H", "4c", 0.25, 0.25, 0.25], ["P", "4d", 0.75, 0.75, 0.75], ["O", "4a", 0, 0, 0], ["O", "16e", 0.6408, 0.6408, 0.6408]], "relaxed_in": "r²SCAN", "starting_structure": "a calculated one from the Open Quantum Materials Database"}, "values": {"r²SCAN_gap_without_the_coupling_eV": 5.16, "r²SCAN_gap_with_the_coupling_eV": 5.16, "valence_top_at": "X", "conduction_bottom_at": "near k = (0.28, 0.28, 0.28)", "valence_spin_splitting_meV": 0, "valence_spin_splitting_coefficient_α_eV_Å": "under 0.05", "conduction_spin_splitting_meV": 0}, "ground_state": {"method": "r²SCAN", "program": "dft", "energy_above_hull_meV_per_atom": 74, "magnetic_order": "none"}, "notes_on_the_results": {"notes": ["Without the coupling, neither edge is a threefold level that lies clear of the other bands, so no split-off energy is given.", "Spins at the valence edge: the band's two branches lie within 1 meV of each other. Near X they have no splitting that is linear in k, or one with a coefficient under 0.05 eV Å.", "Spins at the conduction edge: the band's two branches lie within 1 meV of each other. The edge is a valley away from the k-points at which time reversal makes them meet, so it has no linear coefficient."]}, "run_times": {"this_property": ["r²SCAN+SOC single point with band energies (13 atoms, 4×4×4 k-mesh, with a search for the band edges over many further k-points): 10 s on 16 vCPUs (Intel Xeon)."]}}